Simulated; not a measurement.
{"formula": "Cs3Pm(PO4)2", "space_group": "P-3m1", "property": "effective masses", "method": {"name": "r²SCAN without spin–orbit coupling or phonons, as the bare bands' conductivity masses, averaged over each edge's carriers at 300 K", "program": "Our DFT code and BoltzTraP2 26.3.1"}, "notes": ["A carrier's mass is the harmonic mean over directions.", "The distance to the next band is the least at one k-point, among the states within 0.1 eV of the edge.", "Real 4f levels, which are left out, can lie within the gap, and then take the place of a band edge.", "The remaining notes are on the crystal's structure and ground state.", "Pm is calculated as trivalent, with its 4f electrons held in the core, so their moment and levels are left out. Its PAW file is pslibrary's, regenerated with an added f projector that was set by agreement with VASP.", "The gap in r²SCAN is usually too narrow, but the 4f levels that are left out, above all Pr's and Tb's, can really lie inside a wide gap, and make the real one narrower still."], "caution": "Some of these results are doubtful; see the notes after them.", "structure": {"cell": {"a": 5.868, "c": 8.616}, "sites": [["Cs", "1a", 0, 0, 0], ["Cs", "2d", "1/3", "2/3", 0.231], ["Pm", "1b", 0, 0, 0.5], ["P", "2d", "1/3", "2/3", 0.7153], ["O", "2d", "1/3", "2/3", 0.8922], ["O", "6i", 0.1895, 0.8105, 0.6541]], "relaxed_in": "r²SCAN", "starting_structure": "a calculated one from the Alexandria database"}, "values": {"electron_mass_mₑ": 0.71, "electron_masses_by_direction_mₑ": {"in the ab plane": 0.72, "along c": 0.68}, "electron_density_of_states_mass_mₑ": 0.68, "effective_density_of_conduction_states_at_300_K_per_cm3": 1.4e+19, "conduction_bottom_at": "Γ", "distance_to_the_next_conduction_band_eV": 0.43, "hole_mass_mₑ": 7.6, "hole_masses_by_direction_mₑ": {"in the ab plane": 9.6, "along c": 5.4}, "hole_density_of_states_mass_mₑ": 15, "effective_density_of_valence_states_at_300_K_per_cm3": 1.4e+21, "valence_top_at": "A", "distance_to_the_next_valence_band_eV": 0.0}, "ground_state": {"method": "r²SCAN", "program": "our DFT code", "energy_above_hull_meV_per_atom": 0, "magnetic_order_without_4f_moments": "none"}, "notes_on_the_results": {"notes": ["Two bands meet at the valence top, to within 5 meV."], "on_the_method": {"known_error": "We have no test on bands as narrow as its holes', whose masses depend strongly on the functional, and whose real carriers often hop as small polarons."}}, "run_times": {"this_property": ["Our DFT code, r²SCAN single point with band energies, 2 runs (14 atoms, 36 k-points): 15 s (bands at 31 k-points) and 15 s (bands at 39 k-points) on 4 vCPUs (Intel Xeon).", "Our DFT code, r²SCAN single point with band energies, 3 runs (14 atoms, 36 k-points): from 13 s to 22 s (both of those: bands at 320 k-points) on 16 vCPUs (Intel Xeon), summing to 57 s.", "BoltzTraP2, band interpolation and Boltzmann transport (14 atoms, 7 bands, 227 irreducible k-points): 4 s on 4 vCPUs (AMD EPYC).", "Together these used 17 vCPU-minutes."]}}